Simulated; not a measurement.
{"formula": "Rh3PtGa4", "space_group": "I4/mmm", "property": "orbital make-up of the electronic states", "method": {"name": "r²SCAN, with Löwdin's projections of the states", "program": "our DFT code", "known_error": "In our tests on 61 crystals, our DFT code and VASP agreed within 0.05 eV on a centre and 1 point on a share nine times in ten, but another choice of orbitals often changes a share by 10 to 60% of itself, and typically moves a centre by 0.1 eV, or by 0.3 for an early metal's d and 0.7 for a metal's p."}, "notes": ["Our DFT code projects the states on free atoms' orbitals, made orthogonal by Löwdin's method, and our own script averages over energy, so counts and shares are approximate.", "A shell's centre is the mean energy of the middle 80% of its filled states, over all its element's atoms, and its marks are the means around their 10% and 90% points. Its count includes its share of the bonds, so a formally empty shell has one too.", "Energies are from the Fermi level, and states are counted down to −12 eV, or −17 for Ga 4s and Ga 4p. A shell may have gaps between its marks, so its centre is a mean and needn't be a level. Weight in a distant band can pull a mark far out, and the centre too.", "Densities of states are of both spins, and are converged to about 5%, except beside narrow peaks and in dips. Those at the Fermi level are averaged over about 0.1 eV, so beside a steep edge they take in its tail.", "The rest of the states lies in shells that aren't named, such as most elements' outer s, or in no orbital, as between the atoms. Most metals' empty p shells aren't projected on, so their neighbours' counts and shares take in part of that weight.", "These states are calculated without spin–orbit coupling, which would split Pt 5d."], "caution": "The crystal's structure or ground state is in some doubt; see the notes after the results.", "values": {"filled_shells": {"Rh 4d": {"electrons_per_atom": 8.4, "centre_eV": -3.08, "lower_mark_eV": -5.7, "upper_mark_eV": -1.4}, "Pt 5d": {"electrons_per_atom": 9.0, "centre_eV": -4.39, "lower_mark_eV": -6.7, "upper_mark_eV": -2.2}, "Ga 4s": {"electrons_per_atom": 1.0, "centre_eV": -8.27, "lower_mark_eV": -10.6, "upper_mark_eV": -4.1}, "Ga 4p": {"electrons_per_atom": 2.1, "centre_eV": -5.02, "lower_mark_eV": -9.1, "upper_mark_eV": -1.7}}, "states_at_the_fermi_level_per_eV_per_atom": 0.55, "mean_states_per_eV_per_atom_in_ranges_from_the_fermi_level": {"−1.5 to 0 eV": 0.3, "−0.3 to 0 eV": 0.51, "0 to 0.3 eV": 0.49, "0 to 1.5 eV": 0.42}, "shares_at_the_fermi_level_percent": {"Rh 4d": 56, "Ga 4p": 22, "Pt 5d": 8, "Ga 4s": 8, "the rest": 6}, "states_at_the_fermi_level_per_eV_per_atom_of_its_element": {"Rh 4d": 0.82, "Pt 5d": 0.36, "Ga 4s": 0.089, "Ga 4p": 0.24}}, "structure": {"cell": {"a": 4.345, "c": 11.758}, "sites": [["Rh", "2a", 0, 0, 0], ["Rh", "4e", 0, 0, 0.2489], ["Pt", "2b", 0, 0, 0.5], ["Ga", "8g", 0, 0.5, 0.1269]], "relaxed_in": "r²SCAN", "starting_structure": "a calculated one from the Alexandria database"}, "ground_state": {"method": "r²SCAN", "program": "our DFT code", "energy_above_hull_meV_per_atom": 75, "magnetic_order": "none"}, "notes_on_the_results": {"notes": ["Within 1.5 eV of the Fermi level the density of states, per eV and atom and averaged over about 0.1 eV, is highest (0.58) at +0.45 eV. It stays above half of that from −0.38 to +1.38 eV. Within 1.5 eV of the Fermi level it is lowest (0.18) at −0.65 eV.", "The remaining notes are on the crystal's structure and ground state.", "Started from a learned potential's guess instead, DFT relaxes the crystal into another form, with space group I4/mmm and 13.90 Å³ per atom, which is 28 meV per atom lower, and which the energy above the hull doesn't count."]}, "run_times": {"this_property": ["Our DFT code, r²SCAN single point with density of states (8 atoms, 9×9×9 k-mesh, 16×16×16 k-mesh for the density of states): 19 s on 16 vCPUs (AMD EPYC)."]}}